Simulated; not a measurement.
{"formula": "Zn3Sb4O6F6", "space_group": "I-43m", "property": "Raman spectrum", "method": {"name": "harmonic modes at Γ, from force constants, Born charges and Raman tensors by perturbation theory in r²SCAN, with Placzek's formula for a powder's areas at 532 nm and 300 K, off resonance", "program": "The DFT code, with our own scripts for the modes, their symmetries and their areas", "known_error": "In our tests on 40 insulators, half of 110 measured Raman lines were met within 1.4%, and nine in ten within 7%; none of those crystals had an imaginary mode at Γ."}, "notes": ["Strongest means of largest area. Widths aren't calculated, and a narrow line may stand taller.", "Only a few kinds of bond are examined in naming a mode's motion, so it may also stretch others.", "The values leave out spin–orbit coupling.", "The remaining notes are on the crystal's structure and ground state.", "The gap in r²SCAN is typically 20 to 30% too narrow, by our tests."], "caution": "Some of these results are doubtful; see the notes after them.", "values": {"lines_allowed_by_symmetry": 14, "strongest_line_cm-1": null, "strongest_line_percent_of_area": null, "strongest_line_efficiency_1e-9_per_cm_per_sr": null, "total_efficiency_1e-9_per_cm_per_sr": null, "lines": [{"frequency_cm-1": 94, "symmetry": "T2", "area_percent_of_strongest": null, "kinetic_energy_and_motion": "F 43%, Sb 30%, Zn 26%"}, {"frequency_cm-1": 140, "symmetry": "T2", "area_percent_of_strongest": null, "kinetic_energy_and_motion": "F 50%, Zn 41%"}, {"frequency_cm-1": 147, "symmetry": "T2", "area_percent_of_strongest": null, "kinetic_energy_and_motion": "Sb 44%, Zn 42%"}, {"frequency_cm-1": 177, "symmetry": "T2", "area_percent_of_strongest": null, "kinetic_energy_and_motion": "F 86%"}, {"frequency_cm-1": 180, "symmetry": "E", "area_percent_of_strongest": null, "kinetic_energy_and_motion": "Sb 89%"}, {"frequency_cm-1": 239, "symmetry": "T2", "area_percent_of_strongest": null, "kinetic_energy_and_motion": "Zn 47%, O 27%, Sb 23%"}, {"frequency_cm-1": 250, "symmetry": "A1", "area_percent_of_strongest": null, "kinetic_energy_and_motion": "Sb 100%"}, {"frequency_cm-1": 297, "symmetry": "T2", "area_percent_of_strongest": null, "kinetic_energy_and_motion": "O 56%, Sb 30%"}, {"frequency_cm-1": 329, "symmetry": "E", "area_percent_of_strongest": null, "kinetic_energy_and_motion": "F 51%, O 41%; stretches Zn–F"}, {"frequency_cm-1": 399, "symmetry": "T2", "area_percent_of_strongest": null, "kinetic_energy_and_motion": "F 87%; stretches Zn–F"}, {"frequency_cm-1": 480, "symmetry": "T2", "area_percent_of_strongest": null, "kinetic_energy_and_motion": "O 93%"}, {"frequency_cm-1": 517, "symmetry": "E", "area_percent_of_strongest": null, "kinetic_energy_and_motion": "O 49%, F 48%; stretches Zn–F"}, {"frequency_cm-1": 550, "symmetry": "A1", "area_percent_of_strongest": null, "kinetic_energy_and_motion": "O 100%"}, {"frequency_cm-1": 719, "symmetry": "T2", "area_percent_of_strongest": null, "kinetic_energy_and_motion": "O 93%; stretches Sb–O"}], "optical_modes_by_where_symmetry_allows_them": {"Raman": "2A1 + 3E", "Raman and infrared": "9T2", "neither Raman nor infrared": "A2 + 6T1"}, "mean_electronic_permittivity": 3.47}, "structure": {"cell": {"a": 8.167}, "sites": [["Zn", "6b", 0, 0.5, 0.5], ["Sb", "8c", 0.1608, 0.1608, 0.1608], ["O", "12e", 0.2498, 0, 0], ["F", "12d", 0.25, 0.5, 0]], "relaxed_in": "r²SCAN", "starting_structure": "a measured one from the Crystallography Open Database"}, "ground_state": {"method": "r²SCAN", "program": "dft", "energy_above_hull_meV_per_atom": 0, "magnetic_order": "none"}, "notes_on_the_results": {"notes": ["By the unsettled areas, the line of largest area, at 250 cm⁻¹ and of symmetry A1, has an efficiency of 193 × 10⁻⁹ per cm and steradian, and 35% of the area of all the transverse lines. Together, they have 544 × 10⁻⁹ per cm and steradian.", "No strongest line or area counts as a value, since the structure is unstable as calculated.", "In the vibration at 250 cm⁻¹, with the largest move of an atom taken as 0.1 Å, the first-order changes of length include +0.06 Å for Sb–O (1.99 Å long).", "An imaginary frequency means that in r²SCAN the crystal would distort along that vibration. Moving the atoms along the vibration at 40i cm⁻¹ would lower the space group to I-4, R3 or Cm, or further, depending on how its components are combined.", "Polar modes are given at their transverse frequencies, with only the Raman area that is scattered within about 15 cm⁻¹ of those. Their longitudinal and oblique waves scatter at other frequencies, up to 771 cm⁻¹, and are left out of the lines, the total and the shares.", "An imaginary mode, T1 at 40i cm⁻¹, isn't Raman-active, and so isn't among the lines.", "Its harmonic spectrum, by frozen waves, has a mode of 41i cm⁻¹ at H, so the crystal may distort at 0 K, and all of this is for the undistorted structure."]}, "run_times": {"this_property": ["r²SCAN DFPT Γ-point phonons, permittivity and Born charges with their ground state (19 atoms, 32 k-points, further k-points of its own for the field's response): 40 s on 16 vCPUs (AMD EPYC).", "r²SCAN DFPT Raman tensors and χ⁽²⁾ with their ground state (19 atoms, 3×3×3 k-mesh, further k-points of its own for the field's response): 69 s on 16 vCPUs (AMD EPYC).", "Together these used 29 vCPU-minutes."]}}